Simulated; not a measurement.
{"fragment": "SiH3", "formula": "SiH3", "covered_by": "C6H6*, 3 in the cell, or 1.8 a nm²", "abbreviations": {"C6H6": "benzene, C6H6"}, "face": "tetragonal MoSi₂(112)", "about": "Part of a network of reactions for the thermal atomic layer deposition of MoSi2 on itself. The slab was cut from the crystal at rev-vdW-DF2's lattice (a = 3.215, c = 7.867 Å), and is 8.3 Å thick, with its lowest 57% of atoms held and Si outermost. In rev-vdW-DF2 it had the lowest surface energy of 19 endings of 9 low-index faces that aren't polar, each in its smallest cell, at chemical potentials midway between those of the film's equilibria with its two neighbouring solids. In rev-vdW-DF2's tests of this slab with Cl, CO and an adatom, a finer k-mesh than the energies' moved an energy of adsorption by up to 0.02 eV (1.8%), a wider cell (where the site was the same) by 0.03 eV (2.3%), and more held layers by 0.09 eV (7.4%), where the percentages are of those energies' mean size. Its outer atoms shift off their symmetric places, in patterns that lie within 0.02 eV a cell of one another. The film is taken to be this form of the crystal, though it may grow in another, or be amorphous.", "method": "Plane-wave PAW DFT in our DFT code. rev-vdW-DF2 made the structures and vibrations, from starts that learned potentials proposed, and r²SCAN+rVV10, optB88-vdW and RPBE are single points on those structures. optB88-vdW is close kin to rev-vdW-DF2, so their agreement shows little. RPBE has no dispersion, so it binds large fragments too weakly, to the slab and to each other. A star marks what is adsorbed. Energies are electronic, with no zero-point energy unless they say so. PET-MAD ran with D3 dispersion. The slab is Mo32Si80, with its lowest 64 atoms held, in a cell of 1.65 nm² by 25 Å, with a dipole correction. Its k-mesh is 2×2 shifted for structures and 2×2 shifted for energies, which are extrapolated from a Gaussian smearing of 0.2 eV. Each energy had a search for lower electronic states. rev-vdW-DF2's also tested for a magnet, and the other methods have spin only where it found one. In a bond or a structure the slab's atoms are marked (s) and the layer's (l), and z is from the slab's highest atom under the layer alone. Atoms count as bonded within 1.22 times the sum of their covalent radii plus 0.1 Å, and hollows of different stacking aren't told apart. Wavenumbers are with the slab held still, so by the reduced mass the stretch of a bond to one of its atoms is too low, by up to about half where that atom is much the lighter. The layer is held still too, so the stretch of a heavy atom's bond to one of its light atoms can be several times too low. The layer's copies are spectators, and whatever the equation names is added to them. Every structure has that same count, which stay whole on the slab but are arranged anew, and its energy is taken against the layer alone, as its own search arranged it, which needn't be the lowest way. What is added can squeeze the spectators into the rest of a small cell, which can cost more than on a wide face at this coverage. Only a metal atom that is added, bare or in a complex, may bond to spectators, and not if one of its ligands is their like. Any other bond to one counts as another species, and so as another step. Whether such a layer would form, or last at a process's temperature, isn't tested here.", "the_layer_alone_in_rev-vdW-DF2": {"copies_by_their_bonds": {"C to 1 Si (×2)": 3}}, "known_errors": ["Against 9 binding energies of H, O and small molecules on Ru, Rh and Ir, derived from measurements, the mean absolute error was 0.33 eV (29% of the mean size) in rev-vdW-DF2, 0.49 (43%) in r²SCAN+rVV10, 0.33 (29%) in optB88-vdW and 0.29 (25%) in RPBE. In rev-vdW-DF2, all of them were too strong. RPBE's error is mostly that of NH₃ and two alkanes, which it binds too weakly or not at all. In rev-vdW-DF2, 7 differences between them of over 0.2 eV (0.61 on average) were 25% off, and 100% had the right sign. So rev-vdW-DF2 missed our pass mark (0.2 eV and 25%, with differences under 50% off and 85% right in sign). Trends between faces are barely tested. No measured case had a halogen, a precursor or a large ligand, or was on Mo or a compound.", "That check is of clean faces. Among spectators only two values were checked, water's binding among O on Ru and CO's barrier to burning among O on Rh (with 0.44 of a layer, against the measured 0.5), and the mean absolute error was 0.18 eV (20% of the mean size) in rev-vdW-DF2, 0.33 (37%) in r²SCAN+rVV10, 0.18 (21%) in optB88-vdW and 0.27 (30%) in RPBE. These are too few for a pass.", "A lower arrangement may exist. A fragment that is no step's reactant has seldom had such a start.", "Of 161 random states and tops on covered faces, a search twice as long from another seed found one lower by over 0.1 eV for 29 (18%), by 1.12 eV at most, and only a higher one for 25. It found one for 1 of the 2 that had none.", "In 14 random cases with no spin in the narrower cells, VASP's r²SCAN+rVV10 gave the saddles' heights over their two ends within 0.008 eV of this program's on average (1.0% of their mean size), and 0.04 eV at worst."], "search": "The learned potential PET-MAD relaxed 128 starts, and then 64 changes to the lowest. Some were set aside, as a spectator rose out of contact with the slab (28 starts); it broke up (17 starts); it bonded to a spectator (4 starts). Another learned potential relaxed the lowest again. DFT relaxed 4 of the proposed structures.", "reaction": "SiH4(g) → SiH3* + 0.5 H2(g)", "its_energy_eV": {"covered": {"rev-vdW-DF2": -0.6, "r²SCAN+rVV10": -0.6, "optB88-vdW": -0.64, "RPBE": -0.18, "range": "0.46 eV, 91% of their mean size (0.04 eV without RPBE)", "signs": "agree"}, "clean": {"rev-vdW-DF2": -0.78, "r²SCAN+rVV10": -0.85, "optB88-vdW": -0.8, "RPBE": -0.51}}, "rise_from_the_clean_face_eV": {"rev-vdW-DF2": 0.19, "r²SCAN+rVV10": 0.25, "optB88-vdW": 0.16, "RPBE": 0.34, "range": "0.18 eV, 77% of their mean size (0.09 eV without RPBE)", "signs": "agree"}, "in_rev-vdW-DF2": {"bonded": "Si to 1 Si", "bonded_on_the_clean_face": "Si to 1 Si", "bonds_to_the_slab_Å": {"Si1–Si(s)": [2.36]}, "own_bonds_Å": {"Si1–H2": 1.5, "Si1–H3": 1.5, "Si1–H4": 1.5}, "bader_charge_e": -0.06, "bader_charges_e": {"Si1": 1.89, "H2": -0.65, "H3": -0.65, "H4": -0.65}, "work_function_eV": {"the_layer_alone": 4.27, "with_it": 4.39}, "wavenumbers_cm-1": "63 101 193 274 456 483 831 907 912 2094 2111 2117", "to_the_nearest_spectators_Å": ["Si1–H(l) 2.80", "Si1–H(l) 2.80", "H3–H(l) 3.52"], "structure_Å": "Si1 0.00 0.00 2.30; H2 -0.20 -1.45 2.63; H3 -1.00 0.79 3.11; H4 1.37 0.40 2.77; Si(s) -0.28 0.31 -0.02; H(l) -2.70 -0.75 2.34; H(l) 0.79 2.68 2.39; H(l) -3.32 3.36 2.51"}, "notes": ["Some of the clean face's values are from a cell of another width."], "doubts": ["Some of these results are doubtful; see the notes after them."], "notes_on_the_results": {"doubts": ["In rev-vdW-DF2 1 of 4 starts of SiH3* didn't stay as they were. The lowest of those bonded to a spectator, or changed or pushed off one, 0.07 eV below the given state, which may be short-lived."]}, "run_times": ["a search for a fragment's layers with the learned potential PET-MAD (172 atoms): 1,796 s on 16 vCPUs (AMD EPYC).", "anneals by molecular dynamics, and relaxations with a learned potential, and not DFT (148 atoms): 67 s on one shared H100.", "relaxations with a learned potential, and not DFT, 2 runs (148 to 152 atoms): 2 to 3 s each on one shared H100.", "rev-vdW-DF2 relaxation of a slab in our DFT code, 8 runs (148 to 152 atoms): 141 to 968 s each on 16 vCPUs (AMD EPYC, Intel Xeon).", "rev-vdW-DF2 single point on a slab in our DFT code, with a search for lower electronic states, 3 runs (148 to 152 atoms): 31 to 280 s each on 16 vCPUs (AMD EPYC).", "a search for a fragment's poses with the learned potential PET-MAD (116 atoms): 239 s on 16 vCPUs (AMD EPYC).", "a search for a fragment's poses among spectators with the learned potential PET-MAD (152 atoms): 981 s on 16 vCPUs (AMD EPYC).", "r²SCAN+rVV10 single point on a slab in our DFT code, with a search for lower electronic states, 2 runs (148 to 152 atoms): 110 to 325 s each on 16 vCPUs (AMD EPYC, Intel Xeon).", "optB88-vdW single point on a slab in our DFT code, with a search for lower electronic states, 2 runs (148 to 152 atoms): 36 to 46 s each on 16 vCPUs (AMD EPYC).", "RPBE single point on a slab in our DFT code, with a search for lower electronic states, 2 runs (148 to 152 atoms): 34 to 46 s each on 16 vCPUs (AMD EPYC).", "rev-vdW-DF2 force constants of an adsorbate by finite differences in our DFT code (152 atoms): 450 s on 16 vCPUs (AMD EPYC)."]}